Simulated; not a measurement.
{"formula": "Mn3CrSn2(PO4)6", "space_group": "P1", "property": "effective masses", "method": {"name": "r²SCAN+U without spin–orbit coupling or phonons, as the bare bands' conductivity masses, averaged over each edge's carriers at 300 K", "program": "The DFT code and BoltzTraP2 26.3.1"}, "notes": ["A carrier's mass is the harmonic mean over directions.", "The distance to the next band is the least at one k-point, among the states within 0.1 eV of the edge.", "The moments are held in their order, which a real crystal may have lost at 300 K. Another order, even of nearly the same energy, can halve or double a heavy mass.", "Values are capped at 50 mₑ. A heavier mass is only rough, and the interpolation's noise can make it far too light.", "These masses can depend strongly on the U, and with the same U two codes differed by a quarter in one of our tests. Real carriers in such a crystal may hop as small polarons, which are left out.", "The remaining notes are on the crystal's structure and ground state.", "In our tests on oxides, the gap in r²SCAN with a U missed measured ones by 0.5 eV on average, and was about as often too wide as too narrow.", "r²SCAN+U can choose the wrong magnetic order, or give one to a crystal that really has none.", "With a U, an order of the d orbitals can distort a crystal far more than it really does."], "caution": "Some of these results are doubtful; see the notes after them.", "values": {"electron_mass_mₑ": 7.5, "electron_masses_by_direction_mₑ": {"at 5° from [01−1]": 4.0, "at 5° from a": 6.9, "at 2° from [1−1−1]": "over 50"}, "electron_density_of_states_mass_mₑ": 6.7, "effective_density_of_conduction_states_at_300_K_per_cm3": 4.4e+20, "distance_to_the_next_conduction_band_of_its_spin_eV": 1.21, "hole_mass_mₑ": 20, "hole_masses_by_direction_mₑ": {"at 3° from [01−1]": 8.9, "at 3° from a": 31, "at 4° from [1−1−1]": "over 50"}, "hole_density_of_states_mass_mₑ": 11, "effective_density_of_valence_states_at_300_K_per_cm3": 9.3e+20, "distance_to_the_next_valence_band_of_its_spin_eV": 0.05}, "structure": {"cell": {"a": 8.38, "b": 8.437, "c": 8.509, "alpha": 61.65, "beta": 62.1, "gamma": 62.24}, "sites": [["Mn", "1a", 0, 0, 0], ["Mn", "1a", 0.1823, 0.204, 0.1823], ["Mn", "1a", 0.6972, 0.703, 0.6879], ["Cr", "1a", 0.4874, 0.4961, 0.4866], ["Sn", "1a", 0.3411, 0.35, 0.3353], ["Sn", "1a", 0.8441, 0.8541, 0.8411], ["P", "1a", 0.0906, 0.4112, 0.7795], ["P", "1a", 0.3013, 0.8933, 0.5881], ["P", "1a", 0.3999, 0.7935, 0.0929], ["P", "1a", 0.5928, 0.3074, 0.8819], ["P", "1a", 0.7814, 0.1026, 0.4006], ["P", "1a", 0.8908, 0.6027, 0.2918], ["O", "1a", 0.0274, 0.2565, 0.8128], ["O", "1a", 0.0936, 0.4469, 0.2757], ["O", "1a", 0.0973, 0.909, 0.7363], ["O", "1a", 0.1545, 0.3881, 0.9283], ["O", "1a", 0.2456, 0.435, 0.5766], ["O", "1a", 0.2577, 0.8115, 0.0216], ["O", "1a", 0.2877, 0.0969, 0.4379], ["O", "1a", 0.3479, 0.7434, 0.5115], ["O", "1a", 0.3503, 0.9465, 0.1644], ["O", "1a", 0.4249, 0.5876, 0.249], ["O", "1a", 0.4447, 0.2922, 0.0849], ["O", "1a", 0.4505, 0.8508, 0.6676], ["O", "1a", 0.5125, 0.3527, 0.7345], ["O", "1a", 0.576, 0.2567, 0.4267], ["O", "1a", 0.6051, 0.7763, 0.947], ["O", "1a", 0.6728, 0.4581, 0.836], ["O", "1a", 0.7364, 0.5248, 0.3453], ["O", "1a", 0.743, 0.1046, 0.8974], ["O", "1a", 0.7591, 0.9434, 0.6027], ["O", "1a", 0.809, 0.0459, 0.2462], ["O", "1a", 0.8613, 0.6851, 0.4284], ["O", "1a", 0.9062, 0.7491, 0.0867], ["O", "1a", 0.9318, 0.1671, 0.3769], ["O", "1a", 0.9323, 0.6143, 0.7571]], "relaxed_in": "r²SCAN+U (U = 1.7 eV on Mn and 1 eV on Cr)", "starting_structure": "a calculated one from the Alexandria database"}, "ground_state": {"method": "r²SCAN+U", "program": "dft", "energy_above_hull_meV_per_atom": 101, "magnetic_order": "antiferromagnetic"}, "notes_on_the_results": {"notes": ["Electrons: 3.96 mₑ at 5° from [01−1], 6.87 at 5° from a and 3300 at 2° from [1−1−1], with a harmonic mean of 7.53. Their density-of-states mass, with all bands and valleys, is 6.72 mₑ. At the edge's own wavevector, the next band of its spin lies 1.49 eV higher. Among the states within 0.1 eV of the edge, that vertical distance falls to about 1.21 eV.", "Holes: 8.94 mₑ at 3° from [01−1], 31.3 at 3° from a and 140 at 4° from [1−1−1], with a harmonic mean of 19.9. Their density-of-states mass, with all bands and valleys, is 11.1 mₑ. At the edge's own wavevector, the next band of its spin lies 0.08 eV lower. Among the states within 0.1 eV of the edge, that vertical distance falls to about 0.05 eV.", "The gap of these bands, 0.58 eV, is well under HSE06's, 1.66, but HSE06 can overstate the gaps of such compounds, so either may be the nearer.", "The real crystal may be a metal, without these band edges.", "The magnetic cell is twice as large as the crystal's primitive cell. That folds the bands, so the next band can be the same one, brought from another wavevector.", "The remaining notes are on the crystal's structure and ground state.", "The crystal's relaxation began in space group R3 with 36 atoms in the primitive cell, and didn't keep that symmetry."], "on_the_method": {"known_error": "We have no test on magnets or on bands as narrow as its electrons' and holes', whose masses depend strongly on the functional and the U, and whose real carriers often hop as small polarons."}}, "run_times": {"this_property": ["r²SCAN+U single point with band energies, 9 runs (72 atoms, 45 k-points, spin-polarised): from 2.7 min (bands at 1 k-point) to 17 min (bands at 160 k-points) on 16 vCPUs, summing to 1.7 h.", "BoltzTraP2, band interpolation and Boltzmann transport (72 atoms, 10 bands, 422 irreducible k-points): 4 s on 4 vCPUs (AMD EPYC).", "Together these used 27 vCPU-hours."]}}